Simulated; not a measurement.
{"formula": "BiPt3O8", "space_group": "P6_3mc", "property": "plasma frequency and Fermi velocity", "method": {"name": "r²SCAN", "program": "The DFT code and BoltzTraP2 26.3.1", "known_error": "In our tests on 28 metals, its plasma frequencies missed the measured ones by 13% in the median and were mostly too high, most of all in the magnets Fe and FeSn, at 1.7 and 2.6 times the measured."}, "notes": ["BoltzTraP2 interpolated the bands from 384 irreducible k-points. The sums over the Fermi surface are at 300 K, without spin–orbit coupling. The plasma frequency is Drude's, unscreened. All electrons are taken to have one mean free path λ, which isn't calculated. Correlations that make electrons heavier are left out."], "caution": "Some of these results are doubtful; see the notes after them.", "values": {"plasma_frequency_eV": 1.6, "rms_fermi_velocity_1e5_m_per_s": 2.57, "resistivity_times_mean_free_path_1e-16_ohm_m2": 58.2, "lowest_plasma_frequency_eV": 0.55, "highest_plasma_frequency_eV": 2.67, "resistivity_times_mean_free_path_along_best_axis_1e-16_ohm_m2": 22.3, "resistivity_times_mean_free_path_along_worst_axis_1e-16_ohm_m2": 298}, "structure": {"cell": {"a": 6.219, "c": 9.694}, "sites": [["Bi", "2b", "1/3", "2/3", 0], ["Pt", "6c", 0.1674, 0.8326, 0.2912], ["O", "2a", 0, 0, 0.1935], ["O", "2b", "1/3", "2/3", 0.3906], ["O", "6c", 0.1463, 0.8537, 0.9027], ["O", "6c", 0.4818, 0.5182, 0.1821]], "relaxed_in": "r²SCAN", "starting_structure": "a calculated one from the Alexandria database"}, "ground_state": {"method": "r²SCAN", "program": "dft", "energy_above_hull_meV_per_atom": 83, "magnetic_order": "none"}, "notes_on_the_results": {"notes": ["The plasma frequency is 0.55 eV in the ab plane and 2.67 along c, with a root mean square of 1.60. On their own k-mesh, these sums have 0.20 states per eV and atom at the Fermi level.", "The resistivity times λ is 298 × 10⁻¹⁶ Ω m² in the ab plane and 22.3 along c, with a harmonic mean of 58.2.", "Its free electrons move almost only along one direction. Such a metal often opens a gap by a Peierls distortion, which needs a larger cell or less symmetry than the relaxation allows.", "The remaining notes are on the crystal's structure and ground state.", "The ground state's bands, in r²SCAN, touch or overlap only slightly, and that functional can close a real gap."]}, "run_times": {"this_property": ["r²SCAN single point with band energies, 7 runs (24 atoms, 196 k-points): from 15 s (bands at 30 k-points) to 99 s (bands at 320 k-points) on 16 vCPUs (AMD EPYC), summing to 6.7 min.", "BoltzTraP2, band interpolation and Boltzmann transport, 4 runs (24 atoms, 2 bands): from 2 s (64 irreducible k-points) to 3 s (384 irreducible k-points) on 4 vCPUs (AMD EPYC), summing to 10 s.", "Together these used 1.8 vCPU-hours."]}}